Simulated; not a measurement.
{"formula": "NaLi2LaAs2", "space_group": "P-3m1", "property": "refractive index and optical absorption", "method": {"name": "r²SCAN by independent particles, moved to HSE06's gap, without excitons, local fields, phonons or spin–orbit coupling", "program": "dft", "known_error": "In our tests on 54 crystals with direct gaps over 1.2 eV, it missed the refractive index measured below the gap by 3% on average, while Abbe numbers were about a quarter too high, and absorption near the edge was often only half the measured."}, "notes": ["r²SCAN misplaces the f levels of La, so the transitions from or to them are unreliable.", "The onsets share the error of HSE06's gap. In our tests on 150 semiconductors to which it gave 1 to 4 eV, HSE06 missed the measured gap by 0.3 eV on average, and was up to about 1 eV too narrow in ionic ones."], "caution": "Some of these results are doubtful; see the notes after them.", "values": {"refractive_index_at_long_wavelengths": 3.08, "electronic_permittivity": 9.51, "refractive_index_at_589_nm": 3.94, "refractive_index_at_589_nm_by_polarisation": {"across c": 4.03, "along c": 3.78}, "birefringence_at_long_wavelengths": 0.006, "birefringence_at_589_nm": 0.243, "abbe_number": null, "onset_of_direct_absorption_at_1_per_μm_eV": 1.64, "onset_above_band_gap_eV": 0.61, "onset_of_direct_absorption_at_10_per_μm_eV": 1.93, "direct_absorption_at_589_nm_per_μm": 17, "efficiency_of_an_ideal_solar_cell_0.5_μm_thick_by_direct_absorption_percent": 16.1}, "structure": {"cell": {"a": 4.435, "c": 7.255}, "sites": [["Na", "1a", 0, 0, 0], ["Li", "2d", "1/3", "2/3", 0.1554], ["La", "1b", 0, 0, 0.5], ["As", "2d", "1/3", "2/3", 0.7511]], "relaxed_in": "r²SCAN", "starting_structure": "a calculated one, made by putting other elements into a structure from the Materials Project or the Crystallography Open Database and relaxing it with the learned potential PET-OMat"}, "ground_state": {"method": "r²SCAN", "program": "dft", "energy_above_hull_meV_per_atom": 0, "magnetic_order": "none"}, "notes_on_the_results": {"notes": ["Every transition is moved up by 0.19 eV, which makes the least direct gap 1.63 eV, as in HSE06. The band gap in HSE06 is 1.03 eV, and without phonons nothing is absorbed between the two.", "The transition across r²SCAN's least direct gap, at L, is allowed: its Kane energy 2|p|²/m is 1.55 eV, as a mean over polarisations (0.75 across c and 3.1 along c).", "The polarisations' onsets lie close together: their spread, from where one reaches 1 per μm to where all do, is 0.03 eV.", "Up to 9 eV, the mean ε₂, smoothed by 0.1 eV, has peaks of 12 at 2.7 eV and 11 at 5.6 eV.", "Light of 589 nm lies above the direct gap, so the index there is the real part of a complex one, which we haven't tested and which can change fast with the wavelength. The mean index doesn't rise from 656 nm to 486, where it is 3.97 and 3.73, so it has no Abbe number.", "Sunlight (AM1.5G) offers 46.5 mA/cm² above the band gap of 1.03 eV, of which a film 500 nm thick on a mirror, with no reflection at its front, absorbs 24.2 by direct transitions. With only the radiative loss of a perfect absorber with that gap, a film's efficiency would be 16.1%. With so indirect a gap a real film also absorbs with a phonon's help, as silicon does, and could be far more efficient.", "Spin–orbit coupling, which is left out, narrows the band gap by 0.05 eV, and may move the onsets by as much.", "The remaining notes are on the crystal's structure and ground state.", "At its size, the gap in r²SCAN is typically 20 to 40% too narrow, by our tests, and can be under half the real one."]}, "run_times": {"this_property": ["HSE06 single point (6 atoms, 144 k-points): 11 s on 16 vCPUs (AMD EPYC).", "r²SCAN single point with independent-particle optics (6 atoms, 196 k-points, 65 bands, k·p interpolation between the k-points): 16 s on 4 vCPUs (AMD EPYC).", "r²SCAN single point with independent-particle optics (6 atoms, 196 k-points, 1 k-point for the optics, 22 empty bands): 9 s on 4 vCPUs (AMD EPYC).", "Together these used 4.6 vCPU-minutes."]}}